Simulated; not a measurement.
{"title": "On MgF₂(110), one Mg atom takes 2 PMe₃", "sort": "ligand addition", "process": "A model of a step in thermal atomic layer etching. Materials and reagents are varied systematically, so this pair needn't be a known or workable etch.", "surface": "MgF₂(110). The reacting atom is one of the top Mg atoms, chosen for its low coordination. It starts with 5 F as neighbours, of which no F is terminal.", "notation": "Each energy is that of its equation's right side less the left, so it's negative where energy is released. What isn't in square brackets is a gas. PMe₃ is trimethylphosphine.", "series": [{"series": "On fluorides and fluorinated surfaces, a metal atom takes 2 PMe₃", "what_changes": "the surface", "here": "MgF₂(110)"}, {"series": "On the (110) face of a rutile difluoride, a metal atom takes 2 PMe₃", "what_changes": "the compound", "here": "MgF₂"}, {"series": "On MgF₂(110), one Mg atom takes 2 of a neutral base", "what_changes": "the ligand", "here": "PMe₃"}, {"series": "On MgF₂(110), one Mg atom takes one PMe₃ after another", "what_changes": "their number", "here": 2}], "method": {"slab": "The slab was cut from the crystal, at r²SCAN+rVV10's lattice, as a stoichiometric and nonpolar one whose ending the learned potential PET-MAD chose. Both its sides were relaxed in r²SCAN+rVV10 before its lowest atoms were held. For this record DFT relaxed all but the 40 held atoms of the slab's 144 (Mg₄₈F₉₆), in a periodic cell of 13.02 by 13.78 Å at 62° (1.58 nm²) that is 30 Å high.", "dft": "Plane-wave PAW DFT in our DFT code, with a cutoff of 570 eV (around which the plane waves fade out), the Γ point alone, Gaussian smearing of 0.02 eV and a dipole correction. Each gas is one molecule in a box, at the same cutoff. Structures were converged on r²SCAN+rVV10's own forces, to 0.03 eV/Å unless a doubt says otherwise, by our optimiser, in which a learned potential only chooses the next point. Each energy is then a single point with a search for lower electronic states, magnetic ones included. The values in HSE06-D3(BJ), rev-vdW-DF2, RPBE and ωB97M-V are such single points on r²SCAN+rVV10's structures, and not those methods' own minima or saddles. RPBE has no dispersion term, so can put a state that dispersion binds, as it does a large adsorbed molecule, far too high.", "search": "Each changed surface was searched with the potential PET-MAD-S 1.6, learned from r²SCAN without spin, with D3(BJ) added, in 144 to 528 relaxations from random starts, short hot dynamics, ligands placed anew and hops of anions. Only forms in which every ligand is whole and bonded to the reacting atom, and no other metal atom has moved by over 1.6 Å, were counted. Those counts include a deeper search, from new starts and with more moves of anions, for the surface without its Mg atom and 2 F. The vacancy was also searched without the limit on moves. Molecules' shapes and spins were searched with the learned potential OrbMol-v2. DFT relaxed the lowest one or few of each, and its own lowest is given. A lower form may exist.", "crystal": "The bulk crystal is MgF₂ in the space group P4_2/mnm, relaxed in r²SCAN+rVV10, with a 5×5×7 mesh of k-points."}, "known_errors": ["This sort of step hasn't been checked against measurements on surfaces.", "A search with twice the effort and another seed led DFT to a form of one of the changed surfaces over 0.1 eV lower in 11 of 46 repeated cases (by up to 1.33 eV). Those repeats were made without any deeper search. On halides, slabs with 1.5 to 2.1 times the atoms changed 12 cases' energies by 0.076 eV on average (2.1% of their mean size), and by at most 0.22. VASP, on the same structures and where it found the same total moments, changed 26 cases' energies by 0.035 eV on average (1.3% of their mean size), and by at most 0.18. A finer k-mesh changed 24 cases' energies by 0.007 eV on average (0.2% of their mean size), and by at most 0.08.", "With two or more ligands on the atom, one search alone can miss a far lower form. ", "Molecules and crystals passed our check of the changes between like cases, against measured or tabulated enthalpies, which include the vibrations that these energies lack. r²SCAN+rVV10's mean errors, with their shares of the enthalpies' mean size, were 0.17 eV (5%) for 19 sublimations of halides, 0.10 eV (9%) for 13 gaseous dimers and adducts, 0.31 eV (33%) for 9 gas reactions that each exchange two to four F for Cl (half of it from InF₃ alone) and 0.33 eV (35%) for 4 reactions that form gaseous acetylacetonates. In the first two groups its values mostly lie above the enthalpies. On r²SCAN+rVV10's structures the four shares were 4, 8, 50 and 52% in HSE06-D3(BJ); 11, 10, 39 and 46% in rev-vdW-DF2; 43, 42, 41 and 53% in RPBE; 4, 5, 35 and 24% in ωB97M-V.", "Energies are electronic ones, extrapolated to no smearing, with no zero-point, thermal or entropy terms and no spin–orbit coupling. They hold for this slab and coverage, and the slab's size wasn't varied for this case.", "These are differences between minima. No barrier was calculated, nor any decomposition of the ligands, and each gas is the one written molecule, though some would condense or form larger ones."], "values": [{"quantity": "energy for the atom to leave as its plain halide", "definition": "[the starting surface] → [the surface without its Mg atom and 2 F] + MgF₂", "eV": {"r²SCAN+rVV10": 6.21, "HSE06-D3(BJ)": 5.95, "rev-vdW-DF2": 5.42, "RPBE": 4.37, "ωB97M-V": 5.95}, "agreement": "The 4 methods with dispersion agree on the sign, and span 0.79 eV, or 13% of r²SCAN+rVV10's value. RPBE, without dispersion, has the same sign as r²SCAN+rVV10."}, {"quantity": "energy of the whole removal from this site", "definition": "[the starting surface] + 2 PMe₃ → [the surface without its Mg atom and 2 F] + MgF₂(PMe₃)₂", "eV": {"r²SCAN+rVV10": 4.22, "HSE06-D3(BJ)": 3.97, "rev-vdW-DF2": 3.7, "RPBE": 3.03, "ωB97M-V": 4.16}, "agreement": "The 4 methods with dispersion agree on the sign, and span 0.52 eV, or 12% of r²SCAN+rVV10's value. RPBE, without dispersion, has the same sign as r²SCAN+rVV10."}, {"quantity": "energy of the vacancy's healing", "definition": "[the surface without its Mg atom and 2 F] → [the surface without its Mg atom and 2 F, with its other metal atoms free to change sites]", "eV": {"HSE06-D3(BJ)": -0.99, "rev-vdW-DF2": -1.0, "RPBE": -0.99, "ωB97M-V": -1.03}}, {"quantity": "energy of the whole removal from the bulk crystal", "definition": "[one Mg atom's share of the bulk crystal] + 2 PMe₃ → MgF₂(PMe₃)₂", "eV": {"r²SCAN+rVV10": 2.38, "HSE06-D3(BJ)": 2.25, "rev-vdW-DF2": 2.09, "RPBE": 1.7, "ωB97M-V": 2.38}, "agreement": "The 4 methods with dispersion agree on the sign, and span 0.29 eV, or 12% of r²SCAN+rVV10's value. RPBE, without dispersion, has the same sign as r²SCAN+rVV10."}], "notes": ["In 144 relaxations, from the site as it was prepared, the potential found no minimum for the Mg atom with 2 PMe₃ on it, or for a state on the way to it. Most often a ligand was no longer bonded to the reacting atom. So the values that need it aren't given.", "The energies of leaving and removal are to the vacancy at the atom's own site. Adding the energy of healing gives them once its neighbours have moved."], "states": {"about": "All of these are r²SCAN+rVV10's, unless a key names another method. An atom's number is its place in the cell, and a bonded neighbour is any atom within about 1.3 times the sum of the covalent radii. A slab's gap and edges are those of the whole thin slab at its k-points, surface states and underside included, so they aren't the material's own. Where a molecule has no bound empty level, its LUMO is a state of its box. The dipole is the whole cell's, and is positive where its positive end is on top. Numbers differ from state to state. Positions are those of the reacting atom, its ligands and their bonded neighbours, or of the atoms around a vacancy, with the vacuum along +z.", "each": [{"state": "the starting surface", "formula": "Mg₄₈F₉₆", "bonded_neighbours_Å": {"Mg47": "F111 1.91, F96 1.96, F128 1.96, F121 1.96, F118 1.96"}, "bonds_that_tie_it_to_the_surface_Å": {"Mg47": [1.91, 1.96, 1.96, 1.96, 1.96]}, "bader_charges_e": {"Mg47": 1.8}, "gap_eV": {"r²SCAN+rVV10": 6.8, "HSE06-D3(BJ)": 8.13}, "band_edges_from_the_vacuum_eV": {"r²SCAN+rVV10": {"highest_filled": -9.19, "lowest_empty": -2.39}, "HSE06-D3(BJ)": {"highest_filled": -10.33, "lowest_empty": -2.2}}, "dipole_e_Å": 0.01, "positions_Å": "Mg47 3.25 3.04 13.72; F96 2.03 4.55 13.90; F111 3.25 3.04 11.81; F118 4.48 1.52 13.90; F121 4.49 4.55 13.90; F128 2.03 1.52 13.91"}, {"state": "the surface with 1 PMe₃ on its Mg atom", "formula": "Mg₄₈PC₃H₉F₉₆", "bonded_neighbours_Å": {"Mg47": "F121 2.00, F96 2.00, F118 2.00, F128 2.00, F111 2.01, P145 2.67"}, "bonds_that_tie_it_to_the_surface_Å": {"Mg47": [2.0, 2.0, 2.0, 2.0, 2.01]}, "ligands'_bonds_to_metal_atoms_Å": ["PMe₃: P145–Mg47 2.67"], "rise_from_its_starting_place_Å": 0.15, "bader_charges_e": {"Mg47": 1.77, "P145": 1.57, "sum over the ligands": 0.07}, "gap_eV": {"r²SCAN+rVV10": 4.9, "HSE06-D3(BJ)": 5.64}, "dipole_e_Å": 0.65}, {"state": "PMe₃", "formula": "PC₃H₉", "bader_charges_e": {"P1": 1.6}}, {"state": "the surface without its Mg atom and 2 F", "formula": "Mg₄₇F₉₄", "other_starts_relaxed_by_dft_lie_higher_by_eV": [0.09, 0.3], "bonded_neighbours_Å": {"F109": "Mg31 1.88, Mg29 1.89", "F94": "Mg47 1.87, Mg22 1.88", "F116": "Mg46 1.85, Mg34 1.88", "F125": "Mg20 1.86, Mg46 1.88", "Mg47": "F94 1.87, F131 1.89, F112 1.94, F97 2.03, F121 2.07", "Mg36": "F130 1.87, F131 1.88, F117 1.92, F119 2.04, F118 2.06", "Mg22": "F94 1.88, F127 1.89, F96 1.94, F126 1.98, F95 2.09", "Mg20": "F125 1.86, F133 1.90, F124 1.94, F126 1.99, F93 2.02"}, "gap_eV": {"r²SCAN+rVV10": 6.23, "HSE06-D3(BJ)": 7.53}, "dipole_e_Å": 0.28, "positions_Å": "Mg20 -0.02 1.34 13.72; Mg22 0.05 4.73 13.71; Mg36 6.48 4.38 13.76; Mg47 3.29 5.99 13.79; F94 1.91 4.73 13.98; F109 3.29 3.06 11.81; F116 4.62 1.34 13.96; F125 1.82 1.34 13.99"}, {"state": "MgF₂(PMe₃)₂", "formula": "MgP₂C₆H₁₈F₂", "other_starts_relaxed_by_dft_lie_higher_by_eV": [0.02], "bonded_neighbours_Å": {"Mg1": "F3 1.80, F2 1.80, P4 2.62, P17 2.62"}, "bader_charges_e": {"Mg1": 1.72, "F2": -0.9, "F3": -0.9, "P4": 1.57, "P17": 1.57}, "homo_lumo_gap_eV": {"r²SCAN+rVV10": 5.52, "HSE06-D3(BJ)": 5.87}, "positions_Å": "Mg1 9.27 9.94 9.26; F2 7.88 9.05 8.52; F3 9.93 11.61 9.38; P4 11.74 9.34 8.62; C5 12.76 10.01 9.97; C6 12.60 7.79 8.19; C7 12.16 10.45 7.24; H8 13.81 10.10 9.67; H9 12.70 9.37 10.85; H10 12.36 11.00 10.23; H11 13.65 7.97 7.97; H12 12.13 7.34 7.31; H13 12.52 7.08 9.01; H14 11.69 10.09 6.32; H15 11.76 11.43 7.47; H16 13.24 10.50 7.09; P17 8.54 8.62 11.41; C18 6.77 8.97 11.62; C19 9.16 8.56 13.13; C20 8.53 6.86 10.92; H21 6.63 9.97 12.02; H22 6.29 8.24 12.29; H23 6.30 8.92 10.64; H24 9.11 9.56 13.57; H25 8.56 7.87 13.74; H26 10.20 8.23 13.15; H27 8.08 6.80 9.93; H28 9.55 6.48 10.87; H29 7.96 6.25 11.63"}, {"state": "MgF₂", "formula": "MgF₂", "bonded_neighbours_Å": {"Mg1": "F3 1.74, F2 1.74"}, "bader_charges_e": {"Mg1": 1.78, "F3": -0.89}}, {"state": "the surface without its Mg atom and 2 F, with its other metal atoms free to change sites", "formula": "Mg₄₇F₉₄", "bonded_neighbours_Å": {"Mg22": "F95 1.91, F110 1.92, F120 1.97, F117 1.98, F127 1.99", "F110": "Mg22 1.92, Mg29 1.98, Mg31 1.99", "F117": "Mg46 1.95, Mg22 1.98, Mg34 2.05", "F95": "Mg22 1.91, Mg47 1.91", "F127": "Mg46 1.99, Mg22 1.99, Mg20 2.01", "F120": "Mg22 1.97, Mg47 1.97, Mg36 1.98", "Mg20": "F94 1.87, F133 1.90, F126 1.96, F93 2.01, F127 2.01", "Mg24": "F97 1.87, F128 1.90, F100 1.96, F99 2.01, F98 2.01"}, "gap_eV": {"r²SCAN+rVV10": 6.66, "HSE06-D3(BJ)": 7.96}, "dipole_e_Å": 0.46}]}, "run_times": ["r²SCAN+rVV10 relaxation in our DFT code, with the learned potential PET-MAD choosing the steps, 6 runs (141 to 157 atoms): 34 to 308 s each on 16 vCPUs (AMD EPYC, Intel Xeon).", "r²SCAN+rVV10 single point in our DFT code, with a search for lower electronic states, 6 runs (141 to 157 atoms): 56 to 236 s each on 16 vCPUs (AMD EPYC, Intel Xeon).", "search for low forms with the learned potential PET-MAD and D3(BJ), 6 runs (141 to 157 atoms): 874 to 3,923 s each on 16 vCPUs (AMD EPYC, Intel Xeon).", "search for low forms with the learned potential PET-MAD and D3(BJ) (144 atoms): 3,133 s on 32 vCPUs (AMD EPYC).", "rev-vdW-DF2 single point in our DFT code, with a search for lower electronic states, 4 runs (141 to 157 atoms): 37 to 158 s each on 16 vCPUs (AMD EPYC, Intel Xeon).", "RPBE single point in our DFT code, with a search for lower electronic states, 4 runs (141 to 157 atoms): 31 to 84 s each on 16 vCPUs (AMD EPYC, Intel Xeon).", "HSE06-D3(BJ) single point in our DFT code, with a search for lower electronic states (144 atoms): 17 s on one H100.", "ωB97M-V single point in our DFT code, with a search for lower electronic states, 3 runs (141 to 144 atoms): 32 to 34 s each on one H200.", "HSE06-D3(BJ) single point in our DFT code, with a search for lower electronic states (157 atoms): 726 s on 16 vCPUs (Intel Xeon).", "ωB97M-V single point in our DFT code, with a search for lower electronic states (157 atoms): 1,479 s on 16 vCPUs (Intel Xeon).", "search for a molecule's low forms with the learned potential OrbMol-v2, 3 runs (3 to 29 atoms): 17 to 90 s each on 8 vCPUs (AMD EPYC, Intel Xeon).", "r²SCAN+rVV10 relaxation of a molecule in our DFT code, with the learned potential OrbMol-v2 choosing the steps, 4 runs (3 to 29 atoms): 17 to 238 s each on 16 vCPUs (AMD EPYC, Intel Xeon).", "r²SCAN+rVV10 single point of a molecule in our DFT code, with a search for lower electronic states, 2 runs (3 to 13 atoms): 31 to 38 s each on 8 vCPUs (AMD EPYC).", "rev-vdW-DF2 single point of a molecule in our DFT code, with a search for lower electronic states, 2 runs (3 to 13 atoms): 17 to 22 s each on 8 vCPUs (AMD EPYC).", "RPBE single point of a molecule in our DFT code, with a search for lower electronic states, 2 runs (3 to 13 atoms): 12 to 13 s each on 8 vCPUs (AMD EPYC).", "HSE06-D3(BJ) single point of a molecule in our DFT code, with a search for lower electronic states, 2 runs (3 to 13 atoms): 21 to 32 s each on 8 vCPUs (AMD EPYC).", "ωB97M-V single point of a molecule in our DFT code, with a search for lower electronic states, 2 runs (3 to 13 atoms): 62 to 83 s each on 8 vCPUs (AMD EPYC).", "HSE06-D3(BJ) single point in our DFT code, with a search for lower electronic states, 2 runs (141 atoms): 14 to 17 s each on one H200.", "r²SCAN+rVV10 single point of a molecule in our DFT code, with a search for lower electronic states, 2 runs (29 atoms): 76 to 89 s each on 16 vCPUs (Intel Xeon).", "rev-vdW-DF2 single point of a molecule in our DFT code, with a search for lower electronic states (29 atoms): 69 s on 16 vCPUs (Intel Xeon).", "RPBE single point of a molecule in our DFT code, with a search for lower electronic states (29 atoms): 36 s on 16 vCPUs (AMD EPYC).", "HSE06-D3(BJ) single point of a molecule in our DFT code, with a search for lower electronic states (29 atoms): 114 s on 16 vCPUs (AMD EPYC).", "ωB97M-V single point of a molecule in our DFT code, with a search for lower electronic states (29 atoms): 186 s on 16 vCPUs (AMD EPYC).", "r²SCAN+rVV10 single point of the bulk crystal in our DFT code, with a search for lower electronic states (6 atoms): 4 s on 16 vCPUs (AMD EPYC).", "rev-vdW-DF2 single point of the bulk crystal in our DFT code, with a search for lower electronic states (6 atoms): 4 s on 16 vCPUs (AMD EPYC).", "RPBE single point of the bulk crystal in our DFT code, with a search for lower electronic states (6 atoms): 3 s on 16 vCPUs (AMD EPYC).", "HSE06-D3(BJ) single point of the bulk crystal in our DFT code, with a search for lower electronic states (6 atoms): 53 s on 16 vCPUs (AMD EPYC).", "ωB97M-V single point of the bulk crystal in our DFT code, with a search for lower electronic states (6 atoms): 18 s on one H200."]}